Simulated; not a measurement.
{"formula": "Ba2ScO3F", "space_group": "I4mm", "property": "point defect", "of": {"defect": "N on O's site", "site": ["O", "2a", 0, 0, 0.4764]}, "method": {"name": "DD-RSH-CAM supercell at one k-point, with the atoms held where r²SCAN left them after a search in PBEsol, and corrected for its size", "program": "VASP 6.6.1, with our DFT code for the band gap and the permittivities, and pydefect 0.10.1 for the correction", "known_error": "Four deep acceptors' levels were 0.4 to 1.2 eV deeper than measured."}, "notes": ["Each charge's spin was chosen at a k-point that splits degenerate levels, and in PBEsol unless another came close there, so a higher one may be the true one. Only the nearest neighbours are listed, so longer bonds may be left out.", "In our tests on nine oxides of Zn, Cd or main-group metals, DD-RSH-CAM's gap was always wider than the measured one, by 0.7 eV on average. So this gap may be too wide, and levels may lie nearer one edge or both than is given.", "The remaining notes are on the crystal's structure and ground state.", "The gap in r²SCAN is typically 20 to 30% too narrow, by our tests."], "caution": "Some of these results are doubtful; see the notes after them.", "values": {"host_band_gap_eV": 6.5, "stable_charges": [1, 0, -1], "transition_levels": [{"charges": "+1/0", "above_valence_band_eV": 2.54, "below_conduction_band_eV": 3.96}, {"charges": "0/-1", "above_valence_band_eV": 3.64, "below_conduction_band_eV": 2.86}]}, "structure": {"cell": {"a": 4.148, "c": 13.523}, "sites": [["Ba", "2a", 0, 0, 0], ["Ba", "2a", 0, 0, 0.275], ["Sc", "2a", 0, 0, 0.6258], ["O", "2a", 0, 0, 0.4764], ["O", "4b", 0, 0.5, 0.1447], ["F", "2a", 0, 0, 0.8036]], "relaxed_in": "r²SCAN", "starting_structure": "a calculated one from the Materials Project"}, "ground_state": {"method": "r²SCAN", "program": "our DFT code", "energy_above_hull_meV_per_atom": 0, "magnetic_order": "none"}, "notes_on_the_results": {"notes": ["Charges from +1 to −1 were calculated, in a supercell of 63 atoms whose images lie 11.1 Å apart. There, at one mean-value k-point, away from Γ, VASP relaxed ten defect structures with PBEsol, and then, with r²SCAN, the best at each charge that the defect held. A relaxation stops, often at its first step in the second functional, once it is predicted to gain under 4 meV more in the first or 8 meV in the second, and that gain is counted. One that runs out of steps may have up to 50 meV left. The size correction (after Kumagai and Oba) uses a static permittivity of 12 to 21 by axis. Of two sites it is on the one that is lowest at a charge of −1, by 0.06 eV in PBEsol. Its other charges were started only there, and on another site its levels may differ.", "VASP then ran DD-RSH-CAM on three of the defect's structures and on the perfect cell, with the atoms held. Those are the states that were stable in r²SCAN or might become so, and the hybrid hasn't tested any other charge. The valence-band top is the perfect cell's highest level, moved by r²SCAN's step from its k-point to the true top, and the gap of 6.5 eV is DD-RSH-CAM's by our DFT code. DD-RSH-CAM's share of exact exchange falls from 100% at short range to 27% at long range, which is the inverse of the crystal's electronic permittivity, and is half way between at 0.3 Å.", "As the Fermi level rises through the gap, the defect's charge goes from +1 to 0, then −1. (+1/0) lies 2.54 eV above the valence-band top and 3.96 eV below the conduction-band bottom. (0/−1) lies 3.64 eV above the valence-band top and 2.86 eV below the conduction-band bottom.", "Counting from the valence-band top, the study from r²SCAN's energies, in HSE06's gap of 5.0 eV, has (+1/0) at 1.26 eV; (0/−1) at 2.33 eV. That puts (+1/0) 3.78 eV and (0/−1) 2.71 eV below HSE06's conduction-band bottom.", "At a charge of −1, it has 1 Sc at 2.04 Å and 5 Ba at 2.68 to 2.88 Å, where O had 1 Sc at 2.02 Å and 5 Ba at 2.72 to 2.95 Å. At a charge of 0, with one unpaired electron and 85% of the atoms' spin on one N, it has 1 Sc at 2.16 Å and 5 Ba at 2.78 to 2.96 Å, where O had 1 Sc at 2.02 Å and 5 Ba at 2.72 to 2.95 Å. At a charge of +1, with two unpaired electrons and 85% of the atoms' spin on one N, it has 1 Sc at 2.24 Å and 5 Ba at 2.85 to 3.03 Å, where O had 1 Sc at 2.02 Å and 5 Ba at 2.72 to 2.95 Å.", "Another form of this crystal is 4 meV per atom lower, so this one may be unstable to a distortion that this supercell can't hold."]}, "run_times": {"this_property": ["Our DFT code, r²SCAN DFPT permittivity and Born charges with their ground state (7 atoms, 72 k-points, further k-points of its own for the field's response): 20 s on 4 vCPUs (AMD EPYC).", "Our DFT code, RPA@r²SCAN dielectric matrix at one q-point with its ground state (7 atoms, 9 k-points, 1,044 empty bands, 150 eV screening cutoff): 22 s on 16 vCPUs (Intel Xeon).", "Our DFT code, DD-RSH-CAM single point (7 atoms, 75 k-points): 10 s on 16 vCPUs (AMD EPYC).", "Our DFT code, DD-RSH-CAM's screened stand-in single point with band energies (7 atoms, 75 k-points, bands at 2 k-points): 32 s on 16 vCPUs (Intel Xeon).", "Our DFT code, r²SCAN single point (7 atoms, 72 k-points): 5 s on 4 vCPUs (Intel Xeon).", "Our DFT code, HSE06 single point with band energies (7 atoms, 75 k-points, bands at 2 k-points): 17 s on 16 vCPUs (Intel Xeon).", "Our DFT code, r²SCAN single point with band energies (7 atoms, 147 k-points, bands at 4 k-points): 5 s on 4 vCPUs (Intel Xeon).", "Our DFT code, r²SCAN DFPT Γ-point phonons, permittivity and Born charges with their ground state (7 atoms, 72 k-points, further k-points of its own for the field's response): 31 s on 4 vCPUs (AMD EPYC).", "pydefect, finite-size charge corrections, 11 runs: 1 to 3 s each on 4 vCPUs, summing to 24 s.", "Its runs, timed or not, include those on the perfect crystal, and the semilocal search for the defect's structures."]}}